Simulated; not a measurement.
{"series": "Single impacts of Ar at 75 eV on bare faces of the class: oxide, along the normal, aimed at a point 0.1 Å from the highest atom", "what_changes": "the material or face, and with it the cell", "about": "These values are gathered from the members' own records, and the series may have further members that aren't given here. A pair of members is compared in the methods that have both. The methods disagree on it if two put it in opposite orders, each by more than any stated margin, and it's otherwise too close to tell if one is within that margin. Signs are counted likewise. A percentage is null where the mean size is within the margin. Agreement between methods doesn't show that they're right.", "quantities": [{"quantity": "the share of its energy that the projectile takes away, in %", "methods_and_checks": ["Each value is from one trajectory of a neutral atom into a slab at rest, by Born–Oppenheimer dynamics in VASP in the functional that is named. It hasn't been checked against measurements. The periodic cells are small, which can change what leaves and the damage. Such cells were tested against much larger ones with Ar, on a learned potential. Where either cell lost an atom off its top, both lost as many in about 70%. The counts of broken bonds differed by 28% of their mean. Bonds are judged by distance."], "members": [{"member": "bare amorphous InGaZnO₄", "note": "In r²SCAN: The Ar is reflected, and keeps 0.48 eV (0.6% of its energy). Nothing else leaves within 423 fs. The computing time ran out before the impact was over, so the slab wasn't relaxed. The run in r²SCAN was stopped early, at 423 fs. Its own record lists a doubt.", "r²SCAN": 0.6}, {"member": "bare monoclinic HfO₂(-111)", "note": "In r²SCAN: The Ar is reflected, and keeps 2.64 eV (3.5% of its energy). Knocked off the top: O. Once relaxed, atoms of the slab that have moved by over 1 Å: 2 O (the deepest began 2.5 Å beneath the host's top), of which 2 took a like atom's place. The furthest move is 5.51 Å. Bonds between its remaining atoms that are broken: 3 Hf–O. New ones: 5 Hf–O (2.05 to 2.23 Å). Its own record lists a doubt.", "r²SCAN": 3.5}]}, {"quantity": "the projectile's greatest depth beneath the host's highest atom, in Å", "methods_and_checks": ["Each value is from one trajectory of a neutral atom into a slab at rest, by Born–Oppenheimer dynamics in VASP in the functional that is named. It hasn't been checked against measurements."], "members": [{"member": "bare amorphous InGaZnO₄", "note": "The run in r²SCAN was stopped early, at 423 fs. Its own record lists a doubt.", "r²SCAN": 0.78}, {"member": "bare monoclinic HfO₂(-111)", "note": "Its own record lists a doubt.", "r²SCAN": 0.26}]}, {"quantity": "the greatest kinetic energy of any of the slab's atoms, in eV", "methods_and_checks": ["Each value is from one trajectory of a neutral atom into a slab at rest, by Born–Oppenheimer dynamics in VASP in the functional that is named. It hasn't been checked against measurements."], "members": [{"member": "bare amorphous InGaZnO₄", "note": "The run in r²SCAN was stopped early, at 423 fs. Its own record lists a doubt.", "r²SCAN": 53.17}, {"member": "bare monoclinic HfO₂(-111)", "note": "Its own record lists a doubt.", "r²SCAN": 37.42}]}, {"quantity": "the potential energy at the step with the greatest force on the projectile, in eV", "methods_and_checks": ["Single points in VASP on structures from one r²SCAN trajectory for each member, counted from the slab at rest and the projectile far away. All the methods share those structures, and what an impact leaves is partly chance, so their agreement doesn't make a jump between members a trend. No such energy has been checked against a measurement."], "members": [{"member": "bare amorphous InGaZnO₄", "note": "The run in r²SCAN was stopped early, at 423 fs. Its own record lists a doubt.", "r²SCAN": 27.39, "r²SCAN+rVV10": 27.21, "PBEsol": 26.22, "RPBE": 27.89}, {"member": "bare monoclinic HfO₂(-111)", "note": "Its own record lists a doubt.", "r²SCAN": 28.2, "r²SCAN+rVV10": 28.0, "PBEsol": 26.97, "RPBE": 28.78}], "agreement": {"margin": 0.2, "all methods": {"on_each_member's_sign": {"agree": 2, "disagree": 0}, "on_each_pair's_order": {"agree": 1, "disagree": 0}}, "r²SCAN+rVV10 against r²SCAN": {"on_each_member's_sign": {"agree": 2, "disagree": 0}, "on_each_pair's_order": {"agree": 1, "disagree": 0}, "mean_difference": -0.19, "mean_absolute_difference_as_percent_of_the_mean_size": 0.7, "mean_absolute_difference_in_changes_between_members_as_percent_of_their_mean_size": 2.5}, "PBEsol against r²SCAN": {"on_each_member's_sign": {"agree": 2, "disagree": 0}, "on_each_pair's_order": {"agree": 1, "disagree": 0}, "mean_difference": -1.2, "mean_absolute_difference_as_percent_of_the_mean_size": 4.3, "mean_absolute_difference_in_changes_between_members_as_percent_of_their_mean_size": 7.4}, "RPBE against r²SCAN": {"on_each_member's_sign": {"agree": 2, "disagree": 0}, "on_each_pair's_order": {"agree": 1, "disagree": 0}, "mean_difference": 0.54, "mean_absolute_difference_as_percent_of_the_mean_size": 1.9, "mean_absolute_difference_in_changes_between_members_as_percent_of_their_mean_size": 9.9}}}]}